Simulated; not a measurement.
{"formula": "AgHg2PO4", "space_group": "Pbam", "property": "effective masses", "method": {"name": "r²SCAN without spin–orbit coupling or phonons, as the bare bands' conductivity masses, averaged over each edge's carriers at 300 K", "program": "The DFT code and BoltzTraP2 26.3.1", "known_error": "In our tests against HSE06 with spin–orbit coupling, r²SCAN's mean masses were 8% off for the electrons of 12 semiconductors and 13% off for the holes of nine, which were mostly too light."}, "notes": ["A carrier's mass is the harmonic mean over directions.", "The distance to the next band is the least at one k-point, among the states within 0.1 eV of the edge.", "Spin–orbit coupling on its heavy atoms can change the masses markedly.", "Coordinates of k are in the reciprocal axes of the conventional cell.", "The remaining notes are on the crystal's structure and ground state.", "r²SCAN puts Cu's and Ag's filled d levels too high, so such a compound's gap is typically 0.8 to 1.5 eV too narrow, and can close."], "structure": {"cell": {"a": 8.658, "b": 9.295, "c": 6.216}, "sites": [["Ag", "4g", 0.0292, 0.1492, 0], ["Hg", "8i", 0.247, 0.9687, 0.2119], ["P", "4h", 0.0429, 0.7147, 0.5], ["O", "4h", 0.119, 0.8653, 0.5], ["O", "4h", 0.1692, 0.595, 0.5], ["O", "8i", 0.0513, 0.301, 0.2912]], "relaxed_in": "r²SCAN", "starting_structure": "a measured one from the Crystallography Open Database"}, "values": {"electron_mass_mₑ": 0.37, "electron_masses_by_direction_mₑ": {"along c": 0.23, "along b": 0.48, "along a": 0.58}, "electron_density_of_states_mass_mₑ": 0.39, "effective_density_of_conduction_states_at_300_K_per_cm3": 6.2e+18, "conduction_bottom_at": "zone-boundary point k = (0, 0, 0.5)", "distance_to_the_next_conduction_band_eV": 1.15, "hole_mass_mₑ": 0.65, "hole_masses_by_direction_mₑ": {"along c": 0.45, "along b": 0.76, "along a": 0.95}, "hole_density_of_states_mass_mₑ": 0.65, "effective_density_of_valence_states_at_300_K_per_cm3": 1.3e+19, "valence_top_at": "zone-boundary point k = (0, 0, 0.5)", "distance_to_the_next_valence_band_eV": 0.64}, "ground_state": {"method": "r²SCAN", "program": "dft", "energy_above_hull_meV_per_atom": 0, "magnetic_order": "none"}, "run_times": {"this_property": ["r²SCAN single point with band energies, 6 runs (32 atoms, 24 k-points): from 16 s (bands at 30 k-points) to 63 s (bands at 320 k-points) on 16 vCPUs (AMD EPYC), summing to 4.3 min.", "BoltzTraP2, band interpolation and Boltzmann transport (32 atoms, 3 bands, 375 irreducible k-points): 9 s on 4 vCPUs (AMD EPYC).", "Together these used 69 vCPU-minutes."]}}